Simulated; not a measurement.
{"formula": "Y2BiF11", "space_group": "Ibam", "property": "band gap", "method": {"name": "HSE06, without phonons or spin–orbit coupling, but for the values that name the coupling", "program": "dft", "known_error": "In our tests on 150 semiconductors to which it gave 1 to 4 eV, HSE06 missed the measured gap by 0.3 eV on average, and was up to about 1 eV too narrow in ionic ones."}, "notes": ["HSE06's band edges were sought on its k-mesh, at points where the ground state's bands lie at or near their edges, and where its own levels pointed to a narrower gap. So a place that symmetry doesn't fix is usually taken from those bands, and is only rough.", "The change that spin–orbit coupling makes to the gap is from HSE06 made self-consistent with it.", "In our tests on 16 gaps under 4 eV, HSE06 with the coupling was 0.2 eV narrower than measured on average, and it can be 1 eV narrower in an ionic crystal.", "Coordinates of k are in the reciprocal axes of the conventional cell."], "structure": {"cell": {"a": 7.938, "b": 10.213, "c": 10.694}, "sites": [["Y", "8j", 0.1362, 0.3182, 0], ["Bi", "4a", 0, 0, 0.25], ["F", "4d", 0.5, 0, 0], ["F", "8j", 0.1291, 0.7209, 0], ["F", "16k", 0.0919, 0.1637, 0.1504], ["F", "16k", 0.2049, 0.064, 0.3585]], "relaxed_in": "r²SCAN", "starting_structure": "a calculated one from the Alexandria database"}, "values": {"band_gap_eV": 3.28, "gap_type": "indirect", "valence_top_at": "near k = (0.45, 0, 0.03)", "conduction_bottom_at": "Γ", "least_direct_gap_eV": 3.32, "least_direct_gap_at": "Γ", "band_gap_with_spin_orbit_eV": 3.33, "least_direct_gap_with_spin_orbit_eV": 3.37}, "ground_state": {"method": "r²SCAN", "program": "dft", "energy_above_hull_meV_per_atom": 73, "band_gap_eV": 1.95, "band_gap_with_spin_orbit_eV": 1.99, "magnetic_order": "none"}, "run_times": {"this_property": ["HSE06 single point with band energies, 2 runs (28 atoms): 20 s (16 k-points, bands at 1 k-point) and 37 s (3×3×3 k-mesh, bands at 6 k-points) on 16 vCPUs (AMD EPYC).", "HSE06+SOC single point with band energies (28 atoms, 16 k-points, bands at 1 k-point): 1.9 min on 32 vCPUs (AMD EPYC).", "Together these used 75 vCPU-minutes."]}}